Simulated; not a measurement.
{"formula": "BaYS2F", "space_group": "P4/mmm", "property": "band gap under pressure", "method": {"name": "r²SCAN+rVV10, from cells of slightly less and more volume with the shape and atoms relaxed, at 0 K", "program": "dft", "known_error": "In our tests of r²SCAN on nine mostly stiff crystals without moments, the gap's dE/d ln V was on average 1.0 eV from the measured one and its dE/dP 7 meV per GPa, though a soft crystal's error per GPa can be many times that."}, "notes": ["The remaining notes are on the crystal's structure and ground state.", "The gap in r²SCAN+rVV10 is typically 20 to 30% too narrow, by our tests."], "values": {"gap_slope_with_pressure_meV_per_GPa": -16.7, "gap_slope_with_log_volume_eV": 1.15, "least_direct_gap_slope_with_log_volume_eV": 1.74, "hydrostatic_bulk_modulus_GPa": 69.1}, "structure": {"cell": {"a": 5.328, "c": 4.324}, "sites": [["Ba", "1a", 0, 0, 0], ["Y", "1d", 0.5, 0.5, 0.5], ["S", "2e", 0, 0.5, 0.5], ["F", "1c", 0.5, 0.5, 0]], "relaxed_in": "r²SCAN+rVV10", "starting_structure": "a calculated one from the Alexandria database"}, "ground_state": {"method": "r²SCAN+rVV10", "program": "dft", "energy_above_hull_meV_per_atom": 48, "band_gap_eV": 2.3, "magnetic_order": "none"}, "notes_on_the_results": {"notes": ["With 2% less and more volume (steps of 0.02 in ln V), and the shape and atoms relaxed, the pressure changes by +1.44 and −1.32 GPa, which is a bulk modulus of 69.1 GPa. Each 1% of volume changes a by 0.34% and c by 0.31%.", "The r²SCAN+rVV10 gap changes by −24 meV when squeezed and by +22 meV when stretched, so dE/d ln V is 1.15 eV and dE/dP is −16.7 meV per GPa.", "The least direct gap changes by −37 meV when squeezed and by +33 meV when stretched, so its dE/d ln V is 1.74 eV and its dE/dP is −25.2 meV per GPa."]}, "run_times": {"this_property": ["r²SCAN+rVV10 relaxation in a fixed cell, 5 runs (5 atoms, 300 k-points, 1 step): 9 to 12 s each on 4 vCPUs (AMD EPYC), summing to 49 s.", "r²SCAN+rVV10 single point with band energies, 3 runs (5 atoms, 72 k-points, bands at 36 k-points): 7 to 8 s each on 4 vCPUs (AMD EPYC), summing to 23 s.", "Together these used 4.8 vCPU-minutes."]}}